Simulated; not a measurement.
{"reaction": "SnH3(iPr) → SnH2 + C3H8", "what": "Reductive elimination of H–iPr from trihydrido(isopropyl)tin, in the gas", "ligands": {"iPr": "isopropyl"}, "about": "Each species is calculated as one uncharged molecule in vacuum, in its lowest form found, whatever its form in a real solid, liquid or vapour. Molecules are chosen to fill series, and some have never been made.", "series": ["Reductive elimination of H–iPr from MH3(iPr), in the gas", "Reductive elimination of H–X from SnH3X, in the gas"], "method": {"program": "The DFT code, in Gaussian basis sets, with all electrons and scalar relativity (X2C).", "structures": "Shapes, conformers and spins were searched with the learned potential OrbMol-v2. The lowest few of each spin were then relaxed in PBE0-D3(BJ), which also gave the harmonic vibrations. That used x2c-TZVPPall on C and H, and the energies' basis on other atoms.", "energies": "Single points on those structures, each with a search for lower electronic states, in x2c-TZVPPall (quadruple zeta from K on) with added diffuse functions, and with no counterpoise correction. Open shells are unrestricted, and so is a singlet where that lowers it. Each species has the spin that is lowest in ωB97M-V, which is the main method. ωB97M(2) is a double hybrid.", "CCSD(T)": "On restricted Hartree–Fock orbitals, in x2c-TZVPPall, plus MP2's change on going to x2c-QZVPPall with added diffuse functions. Hf to Hg instead have cc-pwCVTZ-PP and cc-pwCVQZ-PP, with core potentials. The valence is correlated, with any shells just under it, and the rest is frozen. It isn't extrapolated to a complete basis.", "thermal_terms": "An ideal gas at 1 bar, of rigid rotors with PBE0-D3(BJ)'s unscaled harmonic vibrations. The entropy of modes under about 100 cm⁻¹ is damped by Grimme's formula. Only one conformer counts, so entropies and free energies of floppy molecules are rough. All the methods share these terms, and the spin–orbit shift.", "charges_and_bond_orders": "Intrinsic charges and spin populations come from the DFT code's own form of intrinsic atomic orbitals, and bond orders are Wiberg–Mayer indices in similar orbitals.", "spin_orbit_coupling": "Its shift is that of self-consistent two-component PBE0, in a triple-zeta basis with spin–orbit core potentials on heavy atoms. A light degenerate radical has its first-order lowering instead, and a free F, Cl or Br atom has its hydride's shift plus that lowering (an atom's from the DFT code's built-in PBE atom)."}, "check_against_measurements": "This reaction counts as unchecked, as the check had too few cases like it. On 16 measured enthalpies of reductive elimination (of H2, CH4, SiH4 or a halogen, mostly from groups 13 and 14), ωB97M-V is off by a mean of 11 kJ/mol (3.7%), and passes the marks that were set beforehand.", "check_of_the_search": "Of 139 random reactions that were searched again, with 2.5 times the effort and other random starts, 0 of 263 species and 2 of 32 saddles came out over 4 kJ/mol lower. The largest fall in a barrier was 41 kJ/mol (13%). The reaction enthalpies moved by a mean of 0.1 kJ/mol (0.04%). That leaves out 1 whose repeat hadn't ended.", "products_less_reactants": {"enthalpy_at_298_K_kJ_per_mol": {"ωB97M-V": 49.4, "PBE0-D3(BJ)": 54.4, "r²SCAN-D4": 55.9, "ωB97M(2)": 53.1, "CCSD(T)": 48.1}, "agreement": "The 5 values agree on its sign. They span 8 kJ/mol, or 16% of ωB97M-V's.", "its_parts_kJ_per_mol": {"ωB97M-V electronic energy": 47.6, "spin–orbit shift": -1.1, "PBE0-D3(BJ) zero-point energy": 0.5, "heating to 298 K": 2.5}, "PBE0-D3(BJ)_entropy_at_298_K_J_per_mol_K": 145, "ωB97M-V_Gibbs_energy_at_1_bar_kJ_per_mol": {"298 K": 6, "500 K": -23, "700 K": -51}, "D3(BJ)_dispersion's_part_of_PBE0's_value_kJ_per_mol": 10.1}, "barrier": {"path": "One step, in the reactant's spin, in which a hydrogen moves from the centre to the ligand, which leaves. No other mechanism was searched, and one may be faster.", "search": "It's the lowest found in 16 tries with the learned potential OrbMol-v2, refined in PBE0-D3(BJ). Only the potential's own saddle, which lies close by, was followed downhill to both sides.", "check_against_measurements": "This reaction counts as unchecked, as the check had too few cases like it. A check on 9 measured activation energies (of β-hydride elimination from alkyls of B, Al and Ga, and of the decay of SiH4, Si2H6 and GeH4) missed its marks, as only 5 gave a saddle in PBE0. With ωB97M-V added for such saddles, 9 of the same cases give one, and ωB97M-V is off by a mean of 10 kJ/mol (6.3%), and most on Si2H6, whose saddle lies under its products. Its changes between like molecules are 83% off, and too few are clear for a verdict.", "from_the_separate_reactants_to_the_saddle_without_tunnelling": {"enthalpy_at_298_K_kJ_per_mol": {"ωB97M-V": 225.5, "PBE0-D3(BJ)": 205.3, "r²SCAN-D4": 190.8, "ωB97M(2)": 221.9, "CCSD(T)": 203.8}, "agreement": "The 5 values agree on its sign. They span 35 kJ/mol, or 15% of ωB97M-V's.", "its_parts_kJ_per_mol": {"ωB97M-V electronic energy": 230.8, "spin–orbit shift": -0.1, "PBE0-D3(BJ) zero-point energy": -5.3, "heating to 298 K": 0.1}, "PBE0-D3(BJ)_entropy_at_298_K_J_per_mol_K": 3, "ωB97M-V_Gibbs_energy_at_1_bar_kJ_per_mol": {"298 K": 225, "500 K": 224, "700 K": 223}, "D3(BJ)_dispersion's_part_of_PBE0's_value_kJ_per_mol": -0.4}, "saddle_in_PBE0-D3(BJ)": {"imaginary_wavenumber_cm⁻¹": 1026, "breaking": [{"bond": "Sn–H", "length_Å": 1.693, "order": 0.8}, {"bond": "Sn–C", "length_Å": 2.539, "order": 0.77}], "forming": [{"bond": "C–H", "length_Å": 1.862, "order": 0.15}], "moving_hydrogen's_intrinsic_charge_e": 0.0, "centre's_intrinsic_charge_e": 0.28, "atoms_Å": "Sn 0.000 0.000 0.000; H -1.308 0.244 -1.075; H -0.394 -0.986 1.319; H 1.358 -0.558 -0.878; C -2.150 -2.553 0.698; C -0.742 -2.421 0.186; C 0.278 -3.283 0.878; H -2.218 -2.334 1.767; H -2.508 -3.581 0.557; H -2.840 -1.890 0.176; H -0.697 -2.539 -0.896; H 0.029 -4.344 0.745; H 0.310 -3.094 1.954; H 1.283 -3.129 0.482"}}, "rates": {"method": "Transition-state theory for this one path, with no tunnelling or recrossing. It's capped where the step or its reverse would outrun the collisions of hard spheres 5 Å across. It's the forward rate alone, in the high-pressure limit, so a small molecule at a reactor's pressure can be far slower, and a surface far faster. The rates aren't checked against measurements, and an error of 10 kJ/mol changes one 8-fold at 300 °C. The methods share their entropies, whose error can be tenfold too, and isn't in the spread.", "200 °C": {"log10_of_the_rate_per_s": {"ωB97M-V": -11.7, "PBE0-D3(BJ)": -9.5, "r²SCAN-D4": -7.9, "ωB97M(2)": -11.3, "CCSD(T)": -9.3}, "spread_across_methods_in_powers_of_ten": 3.8, "in_ωB97M-V": {"set_by": "the saddle", "ΔH_kJ_per_mol": 225, "log10_of_the_prefactor_of_exp(−ΔH/RT)_per_s": 13.1}}, "300 °C": {"log10_of_the_rate_per_s": {"ωB97M-V": -7.3, "PBE0-D3(BJ)": -5.4, "r²SCAN-D4": -4.1, "ωB97M(2)": -7.0, "CCSD(T)": -5.3}, "spread_across_methods_in_powers_of_ten": 3.2, "in_ωB97M-V": {"set_by": "the saddle", "ΔH_kJ_per_mol": 225, "log10_of_the_prefactor_of_exp(−ΔH/RT)_per_s": 13.2}}, "400 °C": {"log10_of_the_rate_per_s": {"ωB97M-V": -4.2, "PBE0-D3(BJ)": -2.6, "r²SCAN-D4": -1.5, "ωB97M(2)": -3.9, "CCSD(T)": -2.5}, "spread_across_methods_in_powers_of_ten": 2.7, "in_ωB97M-V": {"set_by": "the saddle", "ΔH_kJ_per_mol": 224, "log10_of_the_prefactor_of_exp(−ΔH/RT)_per_s": 13.2}}}, "species": [{"species": "SnH3(iPr)", "name": "trihydrido(isopropyl)tin", "formula": "C3H10Sn", "spin": "singlet", "starts_relaxed": {"by the learned potential": 16, "by DFT, until clearly higher": 2}, "in_PBE0-D3(BJ)": {"bonds_to_the_centre": [{"ligand": "H", "count": 3, "distances_Å": {"Sn–H": 1.713}, "bond_order": 0.95, "relaxed_force_constant_N_per_m": 215, "ligand's_intrinsic_charge_e": -0.15}, {"ligand": "iPr", "count": 1, "distances_Å": {"Sn–C": 2.163}, "bond_order": 0.88, "relaxed_force_constant_N_per_m": 198, "ligand's_intrinsic_charge_e": -0.22}], "angles_degrees": {"C–Sn–H": [109, 111], "H–Sn–H": [109]}, "centre's_charge_e": {"intrinsic": 0.66, "Bader": 1.41}, "dipole_moment_D": 1.02, "highest_filled_level_eV": -7.46, "orbital_gap_eV": 7.19, "zero_point_energy_kJ_per_mol": 296.5, "entropy_at_298_K_J_per_mol_K": 353, "strongest_harmonic_infrared_bands_[cm⁻¹,km/mol]": [[446, 61], [680, 226], [722, 91], [1921, 494], [3021, 86]], "atoms_Å": "Sn 0.000 0.000 0.000; H -1.097 0.952 -0.908; H 0.048 0.594 1.607; H 1.563 0.141 -0.688; C -2.035 -2.192 0.618; C -0.635 -2.068 0.037; C 0.368 -2.926 0.792; H -2.068 -1.850 1.657; H -2.365 -3.237 0.613; H -2.771 -1.612 0.056; H -0.655 -2.380 -1.011; H 0.057 -3.977 0.788; H 0.447 -2.619 1.839; H 1.368 -2.877 0.356"}}, {"species": "SnH2", "name": "tin dihydride", "formula": "H2Sn", "spin": "singlet", "spins_tried": ["singlet", "triplet"], "starts_relaxed": {"by the learned potential": 18, "by DFT, until clearly higher": 6}, "in_PBE0-D3(BJ)": {"bonds_to_the_centre": [{"ligand": "H", "count": 2, "distances_Å": {"Sn–H": 1.774}, "bond_order": 0.97, "relaxed_force_constant_N_per_m": 176, "ligand's_intrinsic_charge_e": -0.16}], "angles_degrees": {"H–Sn–H": [91]}, "centre's_charge_e": {"intrinsic": 0.32, "Bader": 0.84}, "dipole_moment_D": 0.67, "highest_filled_level_eV": -6.62, "orbital_gap_eV": 3.63, "zero_point_energy_kJ_per_mol": 25.4, "entropy_at_298_K_J_per_mol_K": 230, "strongest_harmonic_infrared_bands_[cm⁻¹,km/mol]": [[786, 76], [1730, 846]], "atoms_Å": "Sn 0.000 0.000 0.000; H 1.169 0.105 -1.330; H 1.075 -1.102 0.882"}}, {"species": "C3H8", "name": "propane", "formula": "C3H8", "smiles": "CCC", "spin": "singlet"}], "run_times": ["search over shapes, conformers and spins, with the learned potential OrbMol-v2, 3 runs (3 to 14 atoms): 14 to 29 s each on 4 vCPUs (AMD EPYC).", "PBE0-D3(BJ) relaxations and vibrations, in the DFT code, 3 runs (3 to 14 atoms): 12 to 184 s each on 4 vCPUs (AMD EPYC).", "single points in four functionals, with PBE0's charges and bond orders, in the DFT code, 4 runs (3 to 14 atoms): 17 to 168 s each on 4 vCPUs (AMD EPYC).", "PBE0 single points without and with spin–orbit coupling, in the DFT code, 4 runs (3 to 14 atoms): 4 to 13 s each on 4 vCPUs (AMD EPYC).", "CCSD(T) in a triple-zeta basis, and MP2 in a quadruple-zeta one, in the DFT code, 2 runs (14 atoms): 41 to 50 s each on 16 vCPUs (AMD EPYC).", "CCSD(T) in a triple-zeta basis, and MP2 in a quadruple-zeta one, in the DFT code (3 atoms): 6 s on 4 vCPUs (AMD EPYC).", "CCSD(T) in a triple-zeta basis, and MP2 in a quadruple-zeta one, in the DFT code (11 atoms): 12 s on 8 vCPUs (AMD EPYC).", "search for the saddle point, with the learned potential OrbMol-v2 (14 atoms): 207 s on 4 vCPUs (AMD EPYC).", "PBE0-D3(BJ) saddle search and vibrations, in the DFT code (14 atoms): 121 s on 4 vCPUs (AMD EPYC)."]}